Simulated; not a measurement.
{"formula": "Y8Sb3Te4S", "space_group": "R-3m", "property": "Mössbauer parameters", "of": {"nucleus": "121Sb"}, "method": {"name": "r²SCAN+rVV10", "program": "dft", "known_error": "In our tests its isomer shifts missed 16 measured ones by 0.5 mm/s on average, and its quadrupole couplings missed 83 measured ones of various elements, three of them Sb's, by 10% in the median."}, "notes": ["The parameters are for atoms at rest. Velocities are for the γ ray of 37.13 keV. The coupling is eQVzz, for the ground level's tabulated quadrupole moment Q of −543 mb (Stone, IAEA, INDC(NDS)-0833, 2021).", "The isomer shift is against InSb, from the density at the nucleus by a straight line that is fitted to the measured shifts of 16 sites. In our tests that line put InSb itself at +0.47 mm/s, and not at zero. How well it ranks similar crystals hasn't been tested.", "Spin–orbit coupling is left out, which can move the gradients at and beside Sb and Te. In our tests it moved some heavy elements' by next to nothing, and Bi's in Bi₂Se₃ by over half."], "caution": "Some of these results are doubtful; see the notes after them.", "structure": {"cell": {"a": 8.574, "c": 21.308}, "sites": [["Y", "6c", 0, 0, 0.2461], ["Y", "18h", 0.1573, 0.8427, 0.5752], ["Sb", "9d", 0.5, 0, 0.5], ["Te", "3a", 0, 0, 0], ["Te", "9e", 0.5, 0, 0], ["S", "3b", 0, 0, 0.5]], "relaxed_in": "r²SCAN+rVV10", "starting_structure": "a calculated one from the Alexandria database"}, "values": {"sites": {"Sb": {"isomer_shift_mm_per_s": 1.7, "quadrupole_coupling_mm_per_s": 0.85, "Vzz_1e21_V_per_m2": -1.94, "asymmetry": 0.46, "Vzz_axis": "at 43° to its shortest bond (to Y)"}}}, "ground_state": {"method": "r²SCAN+rVV10", "program": "dft", "energy_above_hull_meV_per_atom": 36, "magnetic_order": "none"}, "notes_on_the_results": {"notes": ["At Sb, a coarser mesh of k-points changes the quadrupole coupling by 0.06 mm/s.", "By Löwdin's projections, Sb's valence shell holds 1.48 s and 3.99 p electrons, of which the p orbital along the axis of Vzz holds 1.33 electrons, and the two across it 1.33 each on average. These counts move charge from anions to cations, so they compare only between sites with like neighbours, and to about 0.03 electron. In our tests an imbalance of under 0.2 electron followed the gradient poorly. In a few test crystals an s electron was worth about −19 mm/s of shift, and a p electron +1."]}, "run_times": {"this_property": ["r²SCAN+rVV10 single point with electric field gradients, 2 runs (16 atoms): 14 s (6×6×6 k-mesh) and 30 s (432 k-points) on 16 vCPUs.", "r²SCAN+rVV10 single point (16 atoms, 8×8×8 k-mesh): 35 s on 16 vCPUs (Intel Xeon).", "Together these used 21 vCPU-minutes."]}}